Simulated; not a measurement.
{"formula": "Tl2CeP2S7", "space_group": "P2_1/c", "property": "magnetic ordering temperature, exchange couplings and magnons", "method": {"name": "r²SCAN+rVV10 fit to collinear orders' energies, with a classical Monte Carlo", "program": "The DFT code and UppASD 6.0.2", "known_error": "Our tests had too few crystals with such spins to give its error."}, "notes": ["These values belong to the calculated collinear order, which may well not be the real one, and another order would have others.", "The couplings are from the energies of collinear orders, with the relaxed crystal held. 12 runs were made, in cells of up to 96 atoms. The k-meshes have 9 to 18 points.", "The Curie–Weiss temperature is much rougher than an ordering temperature, and can have the wrong sign where couplings compete.", "With the same couplings, quantum spins S would have mean-field and Curie–Weiss temperatures (S + 1)/S times as large as these classical ones.", "The remaining notes are on the crystal's structure and ground state.", "r²SCAN leaves the 4f electron of trivalent Ce at the Fermi level, which can make an insulator a metal. A partly filled 4f shell has several states in r²SCAN, and a calculation can end in one that is up to 0.1 eV per atom above the lowest.", "r²SCAN+rVV10 can choose the wrong magnetic order, or give one to a crystal that really has none."], "caution": "Some of these results are doubtful; see the notes after them.", "values": {"curie_temperature_K": null}, "structure": {"cell": {"a": 9.219, "b": 6.714, "c": 20.46, "beta": 107.95}, "sites": [["Tl", "4e", 0.1782, 0.0152, 0.3145], ["Tl", "4e", 0.2465, 0.5153, 0.4907], ["Ce", "4e", 0.3373, 0.0277, 0.6514], ["P", "4e", 0.034, 0.0074, 0.453], ["P", "4e", 0.4312, 0.5121, 0.334], ["S", "4e", 0.0494, 0.2445, 0.6005], ["S", "4e", 0.0734, 0.7484, 0.0997], ["S", "4e", 0.2178, 0.0003, 0.7661], ["S", "4e", 0.2622, 0.0229, 0.4885], ["S", "4e", 0.4111, 0.0577, 0.2175], ["S", "4e", 0.4486, 0.7458, 0.3994], ["S", "4e", 0.4758, 0.2376, 0.8935]], "relaxed_in": "r²SCAN+rVV10", "starting_structure": "a measured one from the Crystallography Open Database"}, "ground_state": {"method": "r²SCAN+rVV10", "program": "dft", "energy_above_hull_meV_per_atom": 0, "magnetic_order": "ferromagnetic", "kind_of_order_is_decided_in_this_method": false}, "notes_on_the_results": {"notes": ["Those differ slightly, which adds to the error of any difference between the runs, and can by itself fail a check.", "The fit is too poor for any of the figures below to be given as a value. Such a misfit comes from couplings of more than two spins, from orbitals that are filled differently in different orders, or from longer couplings than could be fitted.", "They are fitted to E = −Σ J e·e over pairs of unit vectors, so a positive J favours parallel spins. There are 6 couplings, out to 9.2 Å, which take in those of longer bonds. Of the couplings, 5 are too small to tell from none, and taken as none. The fit misses the energies by 3.6 meV per spin, where those energies span 21 meV per spin. The spins are Ce 1.0 μB, by the orders' net moments. Spin–orbit coupling is left out, and the functional describes the f moments of Ce badly, so what follows may be far from the truth.", "The chief couplings in meV, each with the first atom's number of such neighbours: Ce–Ce +5.88 (2 at 6.71 Å).", "All of one atom's couplings add up to: Ce +11.8 meV.", "In the model this order is stable against every small turn, so no spiral, canting or other order lies lower.", "In a classical Monte Carlo (UppASD) it orders at 0.81 K, against 45 K in mean field. Its couplings of over a twentieth of the strongest join the spins only into chains. The Monte Carlo's figure then rests on what little holds the order together, and on the shape of the sample that was simulated, so it isn't given as a value. Whether and where the real crystal orders would also depend on quantum fluctuations and on the anisotropy, which is left out. The Curie–Weiss temperature is +45 K for these classical spins.", "Magnons, by UppASD's linear spin-wave theory without anisotropy: their band is 47 meV wide, and some spins twist almost freely, at least in one direction, so no stiffness is given for the long waves.", "The remaining notes are on the crystal's structure and ground state.", "Learned potentials relaxed some other structures of this formula and put them higher, and DFT didn't calculate them, so one may still be lower.", "The magnetic order is undecided, since the runs disagree on how the lowest states rank.", "Beside the open 4f shell of trivalent Ce, the gap in r²SCAN+rVV10 usually opens at the 4f levels, and one of this size was typically a third of HSE06's in our tests."]}, "run_times": {"this_property": ["r²SCAN+rVV10 single point, 3 runs (48 atoms, 18 k-points, spin-polarised): 16 to 20 min each on 16 vCPUs (AMD EPYC), summing to 54 min.", "r²SCAN+rVV10 single point, 6 runs (96 atoms, spin-polarised): from 18 min to 36 min (both of those: 15 k-points) on 32 vCPUs, summing to 2.5 h.", "r²SCAN+rVV10 single point, 3 runs (spin-polarised): from 50 s (48 atoms, 18 k-points) to 2.0 min (96 atoms, 9 k-points) on 16 vCPUs (AMD EPYC), summing to 4.2 min.", "r²SCAN+rVV10 single point, with its SCF unconverged, 5 runs (96 atoms, spin-polarised): from 16 min to 25 min (both of those: 15 k-points) on 16 vCPUs (AMD EPYC), summing to 99 min.", "UppASD, classical Heisenberg Monte Carlo temperature scan with the model's ground state and spin waves (4 spins and 4 couplings per cell, supercells of some thousands of spins): 23 s on 16 vCPUs (AMD EPYC).", "Together these used 122 vCPU-hours."]}}